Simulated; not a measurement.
{"formula": "CsRbPd2O4", "space_group": "Amm2", "property": "Bader charges", "method": {"name": "r²SCAN, with Bader's analysis of the density", "program": "our DFT code", "known_error": "In our tests on over 100 crystals, our DFT code's and VASP's mean charges of an element differed by 0.01 e in the median, and by about 0.3 e at most, in perchlorates, where our DFT code's match a calculation with all the electrons."}, "notes": ["A Bader charge is not an oxidation state: in a salt it's usually smaller, and in an alloy it also counts how the atoms share the space.", "Our own script averages the atoms' charges, and gives any maximum of the density on a bond between two like atoms of a non-metal or metalloid to those atoms.", "Electrons between the atoms, as in an electride, count as an atom's unless the density has a maximum there.", "The remaining notes are on the crystal's structure and ground state.", "Without a U, r²SCAN can turn an insulating oxide or halide with moments into a metal.", "r²SCAN can give a metal moments that are too large, or that the real one lacks, and can choose the wrong order."], "caution": "The crystal's structure or ground state is in some doubt; see the notes after the results.", "structure": {"cell": {"a": 5.9, "b": 5.008, "c": 12.34}, "sites": [["Cs", "2a", 0, 0, 0], ["Rb", "2b", 0.5, 0, 0.3839], ["Pd", "2a", 0, 0, 0.6936], ["Pd", "2b", 0.5, 0, 0.689], ["O", "4c", 0.2472, 0, 0.5859], ["O", "4c", 0.2563, 0, 0.7965]], "relaxed_in": "r²SCAN", "starting_structure": "a calculated one from the Open Quantum Materials Database"}, "values": {"mean_charges_e": {"Cs": 0.86, "Rb": 0.88, "Pd": 1.01, "O": -0.94}, "mean_basin_volumes_Å3": {"Cs": 36.2, "Rb": 28.3, "Pd": 21.0, "O": 16.1}}, "ground_state": {"method": "r²SCAN", "program": "our DFT code", "energy_above_hull_meV_per_atom": 51, "magnetic_order": "ferromagnetic", "kind_of_order_is_decided_in_this_method": false}, "notes_on_the_results": {"notes": ["The basins leave out 6% of the cell, where the density is under 0.001 electrons per bohr³.", "The remaining notes are on the crystal's structure and ground state.", "The magnetic order is undecided, since the lowest states are too close to rank with confidence."]}, "run_times": {"this_property": ["Our DFT code, r²SCAN single point with Bader charges (8 atoms, 576 k-points, spin-polarised): 53 s on 16 vCPUs (Intel Xeon)."]}}